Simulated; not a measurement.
{"material": "amorphous B₅₇Ge₄₃ oxide", "family": "silicate glasses and oxynitrides", "design": {"base": "B", "second": "Ge", "second_percent": 43, "third": null, "third_percent": 0, "fourth": null, "fourth_percent": 0, "nitrogen": 0}, "nominal_atomic_percent": {"B": 20.99, "Ge": 15.84, "O": 63.17}, "method": "One cell of this glass, which learned potentials quenched from the melt and DFT then relaxed. One cell's values scatter about the glass's. Springs kept the hot anions from pairing. So fast a quench leaves more disorder than a real glass has, and the composition may really crystallise or unmix. VASP then calculated the cells in r²SCAN+rVV10 at one k-point, without spin. A cell counts as relaxed if no force is over 0.15 eV/Å. A learned potential proposes how the ions follow a strain or a field, and directions in which it slides are pinned. That can leave one cell's modulus a fifth too high. The moduli are Voigt's averages, an upper bound. Neighbours are counted within 1.32 times the cation's usual distance to its three nearest anions, and their means are over the cations. The mean bond length averages each kind of bond's median. The formation energy is from the elements' crystals and molecules, whose runs had their own cutoff and k-meshes, with no correction. The electrons' responses are plain r²SCAN's. The spectrum is of independent electrons on a finer mesh, with the empty bands raised by HSE06's shift. Tauc's line is fitted where α is 30,000 to 200,000 per cm, and no gap is given where it ends well below the cells' lowest transitions. The index is at 633 nm, from ε∞ in a finite field, with that spectrum's dispersion.", "check_against_measurements": {"summary": "Against measurements on dense films and bulk glasses of oxides and oxynitrides, this method's mean error, and its root-mean-square error in a change, were: density 1% low and 5% (45 cases); Young's modulus 18% low and 21% (29 cases); index 1% high and 3% (34 cases); dielectric constant κ 3% low and 37% (76 cases); Tauc gap 13% low and 23% (31 cases, and 1 with no value). Over amorphous materials of all sorts, they were 1% high and 2% for 50 bond lengths, and 1% high and 13% for 53 coordination numbers. No formation energy or thermal conductivity was compared.", "properties": {"density": {"bar": "met", "least_change_taken_as_resolved": "12%"}, "Young's modulus": {"bar": "missed, with an error in a change of 21% (23% among films), against a bar of 11% and 64% for predicting no change", "least_change_taken_as_resolved": "26%"}, "refractive index": {"bar": "missed, with an error in a change of 4.1% among films, against a bar of 3.5% and 19% for predicting no change", "least_change_taken_as_resolved": "7%"}, "dielectric constant κ": {"bar": "missed, with an error in a change of 37% (45% among films), against a bar of 15% and 90% for predicting no change", "least_change_taken_as_resolved": "57%"}, "Tauc gap": {"bar": "missed, with an error in a change of 23%, against a bar of 9% and 39% for predicting no change", "least_change_taken_as_resolved": "26%"}, "mean bond length": {"bar": "missed, with an error in a change of 2.7% among films, against a bar of 2% and 22% for predicting no change", "least_change_taken_as_resolved": "4%"}, "mean coordination number": {"bar": "missed, with an error in a change of 13% (15% among films), against a bar of 10% and 69% for predicting no change", "least_change_taken_as_resolved": "17%"}}}, "atoms_in_the_cell": {"B": 22, "Ge": 16, "O": 65}, "density_g_per_cm3": 2.871, "youngs_modulus_gpa": 37.534, "mean_coordination": 3.421, "mean_bond_length_angstrom": 1.556, "formation_energy_ev_per_atom": -2.137, "static_dielectric_constant": 4.596, "refractive_index": 1.559, "tauc_gap_ev": 5.647, "bulk_modulus_gpa": 31.456, "shear_modulus_gpa": 14.424, "electronic_dielectric_constant": 2.394, "hse06_gap_between_levels_at_gamma_ev": 5.716, "failures": [], "structure_from_the_learned_potential": {"cubic_cell_side_angstrom": 11.181, "positions_angstrom": {"B": [[2.138, 1.493, 2.107], [4.482, 10.945, 5.252], [0.582, 0.595, 8.62], [2.516, 9.185, 0.662], [10.493, 7.164, 0.552], [3.687, 5.62, 6.909], [7.478, 2.952, 4.111], [5.146, 1.204, 1.348], [9.741, 10.69, 6.602], [5.664, 7.143, 0.609], [5.324, 2.492, 10.169], [7.676, 10.197, 3.144], [6.705, 0.552, 4.715], [4.402, 2.464, 7.912], [2.349, 6.494, 8.8], [9.276, 0.786, 8.627], [0.12, 8.668, 6.292], [9.686, 7.363, 5.044], [10.939, 3.848, 11.156], [2.796, 8.787, 9.479], [1.903, 4.904, 10.502], [7.037, 9.258, 0.927]], "Ge": [[0.839, 5.944, 2.666], [0.635, 11.117, 0.138], [10.136, 0.26, 3.771], [2.712, 3.371, 5.862], [4.112, 3.107, 2.981], [9.133, 5.072, 6.471], [3.789, 10.459, 2.648], [9.636, 5.739, 9.451], [6.916, 4.913, 10.59], [10.673, 8.645, 2.887], [3.779, 5.674, 1.49], [8.495, 0.438, 0.012], [2.298, 10.239, 7.113], [6.132, 4.098, 6.349], [8.681, 3.227, 1.514], [10.971, 3.285, 4.488]], "O": [[0.8, 7.566, 3.284], [6.15, 3.538, 9.861], [10.354, 9.504, 6.836], [5.561, 2.73, 7.246], [1.091, 0.312, 7.39], [10.855, 7.502, 5.757], [1.181, 9.507, 0.522], [4.384, 10.045, 4.211], [1.122, 3.959, 11.098], [5.207, 1.781, 2.606], [1.667, 5.368, 9.228], [3.005, 9.107, 1.929], [4.989, 5.406, 6.544], [3.153, 2.597, 7.369], [7.465, 10.234, 0.079], [8.341, 1.08, 9.579], [0.065, 6.126, 1.078], [4.011, 3.184, 4.709], [3.0, 5.441, 11.123], [3.428, 6.451, 7.96], [0.136, 10.242, 3.237], [2.609, 5.069, 6.256], [11.134, 4.783, 3.606], [6.621, 3.843, 4.689], [5.627, 5.996, 11.021], [10.037, 8.219, 1.302], [4.703, 7.166, 1.581], [8.919, 0.005, 7.582], [7.62, 4.546, 7.132], [9.822, 3.617, 5.762], [7.046, 9.347, 2.294], [5.514, 0.657, 5.362], [1.964, 7.708, 9.283], [3.162, 9.654, 8.509], [7.896, 5.817, 9.488], [10.625, 1.895, 3.449], [3.293, 8.961, 10.753], [5.312, 1.935, 0.231], [7.973, 1.685, 1.105], [10.567, 1.243, 8.783], [10.387, 3.265, 1.092], [4.834, 4.418, 2.099], [10.088, 5.76, 7.773], [7.856, 4.599, 0.838], [4.83, 11.049, 1.329], [2.54, 2.796, 2.245], [3.525, 11.035, 6.206], [2.634, 0.561, 2.983], [10.117, 11.072, 0.282], [1.459, 8.914, 6.326], [10.167, 7.111, 10.405], [7.1, 10.476, 4.346], [1.311, 1.217, 1.073], [6.547, 8.125, 0.343], [8.839, 10.808, 2.752], [10.116, 4.211, 10.129], [9.377, 8.254, 4.037], [9.834, 0.23, 5.466], [1.242, 2.717, 5.27], [1.275, 0.183, 9.715], [8.859, 6.312, 5.264], [4.454, 2.04, 9.22], [2.519, 5.567, 2.71], [8.383, 3.462, 3.213], [7.514, 1.613, 4.411]]}}, "structure_relaxed_by_dft": {"cubic_cell_side_angstrom": 11.216, "positions_angstrom": {"B": [[2.136, 1.502, 2.117], [4.489, 11.0, 5.277], [0.597, 0.613, 8.673], [2.527, 9.218, 0.67], [10.526, 7.18, 0.548], [3.686, 5.621, 6.924], [7.505, 2.966, 4.126], [5.17, 1.21, 1.349], [9.784, 10.746, 6.616], [5.685, 7.166, 0.614], [5.341, 2.496, 10.203], [7.703, 10.233, 3.161], [6.727, 0.567, 4.728], [4.417, 2.472, 7.938], [2.337, 6.506, 8.823], [9.322, 0.806, 8.672], [0.128, 8.712, 6.299], [9.729, 7.385, 5.053], [10.974, 3.852, 11.199], [2.789, 8.812, 9.504], [1.903, 4.908, 10.54], [7.055, 9.295, 0.935]], "Ge": [[0.841, 5.962, 2.665], [0.633, 11.155, 0.156], [10.172, 0.263, 3.782], [2.72, 3.371, 5.872], [4.127, 3.114, 2.992], [9.162, 5.083, 6.487], [3.801, 10.501, 2.663], [9.67, 5.742, 9.483], [6.942, 4.917, 10.627], [10.713, 8.674, 2.882], [3.791, 5.681, 1.483], [8.527, 0.436, 0.027], [2.305, 10.29, 7.136], [6.148, 4.105, 6.368], [8.712, 3.233, 1.527], [11.004, 3.295, 4.492]], "O": [[0.806, 7.591, 3.281], [6.16, 3.553, 9.895], [10.397, 9.557, 6.828], [5.58, 2.738, 7.273], [1.101, 0.327, 7.436], [10.895, 7.54, 5.772], [1.187, 9.547, 0.547], [4.377, 10.099, 4.236], [1.125, 3.96, 11.141], [5.229, 1.795, 2.609], [1.653, 5.385, 9.272], [3.03, 9.145, 1.936], [4.993, 5.4, 6.569], [3.167, 2.606, 7.384], [7.482, 10.275, 0.086], [8.38, 1.088, 9.627], [0.066, 6.138, 1.072], [4.03, 3.183, 4.723], [3.017, 5.439, 11.147], [3.414, 6.445, 7.98], [0.139, 10.275, 3.25], [2.609, 5.074, 6.255], [11.17, 4.797, 3.608], [6.645, 3.855, 4.706], [5.661, 6.003, 11.079], [10.068, 8.24, 1.299], [4.699, 7.187, 1.57], [8.984, 0.035, 7.612], [7.643, 4.554, 7.144], [9.859, 3.629, 5.772], [7.069, 9.389, 2.303], [5.532, 0.673, 5.373], [1.964, 7.727, 9.303], [3.15, 9.689, 8.536], [7.927, 5.814, 9.522], [10.66, 1.902, 3.448], [3.283, 8.981, 10.783], [5.344, 1.932, 0.226], [7.999, 1.688, 1.119], [10.615, 1.26, 8.849], [10.416, 3.269, 1.102], [4.847, 4.427, 2.102], [10.122, 5.754, 7.799], [7.885, 4.602, 0.841], [4.845, 11.088, 1.342], [2.554, 2.803, 2.253], [3.544, 11.09, 6.246], [2.64, 0.565, 2.987], [10.147, 11.09, 0.298], [1.471, 8.969, 6.333], [10.197, 7.123, 10.433], [7.122, 10.522, 4.359], [1.292, 1.228, 1.095], [6.562, 8.157, 0.357], [8.875, 10.833, 2.768], [10.148, 4.214, 10.169], [9.42, 8.272, 4.036], [9.864, 0.26, 5.477], [1.249, 2.719, 5.265], [1.283, 0.181, 9.77], [8.902, 6.33, 5.279], [4.466, 2.049, 9.249], [2.528, 5.592, 2.705], [8.413, 3.48, 3.227], [7.542, 1.625, 4.419]]}}, "run_times": ["melt and quench on the learned potential PET-MAD-S 1.6 (with VASP's single points, to correct its pressure), 6 runs (98 to 103 atoms): 5,451 to 23,167 s each on 4 vCPUs (AMD EPYC).", "r²SCAN+rVV10 relaxation in VASP, 6 runs (98 to 103 atoms): 316 to 10,839 s each on 16 vCPUs (AMD EPYC, Intel Xeon).", "r²SCAN response to a field in VASP, 4 runs (98 to 103 atoms): 1,157 to 2,256 s each on 16 vCPUs (AMD EPYC, Intel Xeon).", "r²SCAN+rVV10 force constants in VASP, 4 runs (98 to 103 atoms): 1,189 to 1,514 s each on 16 vCPUs (AMD EPYC, Intel Xeon).", "r²SCAN+rVV10 elastic constants in VASP, 6 runs (98 to 103 atoms): 1,864 to 4,694 s each on 16 vCPUs (AMD EPYC, Intel Xeon).", "HSE06 levels in VASP, 4 runs (98 to 103 atoms): 196 to 295 s each on 16 vCPUs (AMD EPYC).", "r²SCAN optical spectrum in VASP, 4 runs (98 to 103 atoms): 435 to 1,428 s each on 16 vCPUs (AMD EPYC, Intel Xeon).", "r²SCAN response to a field in VASP (again, by damped steps, as the Born charges had missed their sum rule), 2 runs (98 to 103 atoms): 1,356 to 3,359 s each on 16 vCPUs (AMD EPYC)."]}